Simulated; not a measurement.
{"formula": "Ba3AgNb2O9", "space_group": "C2/m", "property": "dielectric response", "method": {"name": "r²SCAN finite displacements for the vibrations and the Born charges, by forces and Berry phases, and HSE06 perturbation theory for the electronic permittivity, at 0 K, in its magnetic order and averaged over that order's domains", "program": "dft", "known_error": "In our tests of this method on magnetic insulators in which HSE06 gave a value, most of them with a U, the electronic permittivity was typically 5% from the measured one (12 crystals, whose mean errors reached 10%), and the static one typically 7% (15, many measured at room temperature, whose mean errors reached 21%), but no tested crystal had a moment on a 4d or 5d metal."}, "notes": ["Perturbation theory here doesn't take r²SCAN with spin, so the electronic permittivity is HSE06's, on the same structure.", "The indices and the reflectance, at normal incidence, hold well below the gap and above the vibrations, and the polarisability is by Clausius and Mossotti's relation. A single permittivity is a mean over directions, and the single index and the reflectance follow from the mean electronic permittivity. The principal indices are listed lowest first, and the birefringence is their spread.", "Tensors have x along a and y in the plane of a and b, and a Born tensor is that of the atom at its site's listed position, with a row for each direction of the field. An element's sites are numbered in the structure's order.", "The listed frequencies are harmonic, at Γ and transverse, with each degenerate set given once. Stability away from Γ wasn't calculated.", "The remaining notes are on the crystal's structure and ground state.", "r²SCAN can choose the wrong magnetic order, or give one to a crystal that really has none."], "caution": "Some of these results are doubtful; see the notes after them.", "structure": {"cell": {"a": 10.348, "b": 5.785, "c": 7.293, "beta": 93.5}, "sites": [["Ag", "2a", 0, 0, 0], ["Ba", "2c", 0, 0, 0.5], ["Ba", "4i", 0.3318, 0, 0.1657], ["Nb", "4i", 0.3383, 0, 0.6694], ["O", "2d", 0, 0.5, 0.5], ["O", "4f", 0.25, 0.25, 0.5], ["O", "4i", 0.1952, 0, 0.8164], ["O", "8j", 0.0743, 0.2591, 0.1888]], "relaxed_in": "r²SCAN", "starting_structure": "a calculated one from the Alexandria database"}, "values": {"static_permittivity": 66.1, "electronic_permittivity": 5.01, "ionic_permittivity": 61.1, "refractive_index": 2.24, "principal_refractive_indices": [2.086, 2.302, 2.32], "birefringence": 0.234, "reflectance_below_the_gap": 0.146, "electronic_polarisability_Å3_per_formula_unit": 29.8, "static_permittivity_tensor": [[75.7, 0, 3.8], [0, 85.9, 0], [3.8, 0, 36.8]], "electronic_permittivity_tensor": [[4.64, 0, 0.43], [0, 5.38, 0], [0.43, 0, 5.02]], "born_charges_e": [{"site": "Ag", "mean": 2.5, "tensor": [[1.95, 0, 0.39], [0, 2.84, 0], [0.38, 0, 2.72]]}, {"site": "Ba1", "mean": 2.77, "tensor": [[2.91, 0, 0.08], [0, 2.87, 0], [-0.14, 0, 2.52]]}, {"site": "Ba2", "mean": 2.78, "tensor": [[2.77, 0, -0.1], [0, 2.7, 0], [0.05, 0, 2.88]]}, {"site": "Nb", "mean": 7.64, "tensor": [[7.36, 0, 0.74], [0, 8.21, 0], [0.76, 0, 7.36]]}, {"site": "O1", "mean": -3.19, "tensor": [[-4.1, 0, 1.27], [0, -2.18, 0], [1.67, 0, -3.28]]}, {"site": "O2", "mean": -3.29, "tensor": [[-2.61, 1.34, -1.19], [1.18, -3.93, 1.7], [-1.13, 1.84, -3.34]]}, {"site": "O3", "mean": -2.64, "tensor": [[-3.41, 0, 1.03], [0, -1.96, 0], [0.81, 0, -2.56]]}, {"site": "O4", "mean": -2.77, "tensor": [[-2.25, -0.89, -0.68], [-1.03, -3.39, -1.38], [-0.72, -1.32, -2.66]]}], "infrared_active_frequencies_cm-1": [52, 68, 90, 95, 102, 109, 109, 114, 117, 128, 164, 170, 218, 222, 231, 235, 240, 287, 384, 389, 402, 463, 493, 523, 600, 621, 803], "permittivity_that_each_adds": [10.2, 7.84, 1.52, 1.77, 2.83, 0.82, 7.69, 2.12, 4.23, 3.44, 7.46, 2.96, 0.01, 0.7, 1.31, 0.22, 1.07, 2.62, 0.01, 0.01, 0.0, 0.2, 0.34, 0.93, 0.46, 0.33, 0.01], "other_optical_frequencies_cm-1": [74, 85, 96, 108, 129, 129, 250, 268, 276, 338, 340, 401, 533, 610, 791], "highest_polar_longitudinal_frequency_cm-1": 812}, "ground_state": {"method": "r²SCAN", "program": "dft", "energy_above_hull_meV_per_atom": 24, "magnetic_order": "antiferromagnetic"}, "notes_on_the_results": {"notes": ["Those differ slightly, which adds to the error of any difference between the runs, and can by itself fail a check.", "Of the 61.1 that the ions add to the mean permittivity, 10.2 comes from the vibration at 52 cm⁻¹ (kinetic energy 96% O), 7.84 from that at 68 cm⁻¹ (60% Ba and 33% O) and 7.69 from that at 109 cm⁻¹ (45% Ba and 45% O). The polar vibrations' mean frequency, weighted by what each adds and taken over inverse squares, is 87 cm⁻¹.", "The lowest optical vibration's kinetic energy is 96% O, and the highest one's 99% O.", "Where the gap without exact exchange is narrow or closed, as it is here, HSE06's electronic permittivity can be far off.", "The structure's symmetry forbids piezoelectricity.", "For comparison, the crystal was relaxed again and calculated wholly in PBEsol, with a U of 5 eV on Ag. Its volume there is 1.6% smaller. Its gap on the k-mesh is then 0.77 eV. That gives a mean electronic permittivity of 6.80 and no firm static one, with the lowest vibration at 48i cm⁻¹. That relaxation, and any run in PBEsol with phonons or Berry phases, count in this record's times, but not in its values.", "The remaining notes are on the crystal's structure and ground state.", "The crystal's relaxation began in space group P-3m1 with 15 atoms in the primitive cell, and didn't keep that symmetry.", "Without a U, the gap in r²SCAN of a compound with moments on an open d shell can be several times too narrow."]}, "run_times": {"this_property": ["r²SCAN finite-difference Γ-point phonons with their ground state (30 atoms, 60 k-points, spin-polarised): 67 min on 16 vCPUs (Intel Xeon).", "r²SCAN single point with Berry-phase polarisation, 46 runs (30 atoms, 112 k-points, spin-polarised): 49 s to 5.1 min each on 16 vCPUs, summing to 1.8 h.", "HSE06 single point (30 atoms, 24 k-points, spin-polarised): 2.7 min on 16 vCPUs (Intel Xeon).", "HSE06 DFPT permittivity and Born charges with their ground state (30 atoms, 24 k-points, further k-points of its own for the field's response, spin-polarised): 50 min on 32 vCPUs (Intel Xeon).", "r²SCAN finite-difference Γ-point phonons with their ground state (30 atoms, 252 k-points, spin-polarised): 9.7 h on 16 vCPUs (Intel Xeon).", "PBEsol+U single point, 3 runs (30 atoms, spin-polarised): from 12 s (24 k-points) to 27 s (96 k-points) on 16 vCPUs (Intel Xeon), summing to 54 s.", "PBEsol+U search for the lowest filling of the orbitals (30 atoms, 8 k-points, spin-polarised, light settings): 24 s on 4 vCPUs (Intel Xeon).", "PBEsol+U relaxation (30 atoms, 60 k-points, spin-polarised, 8 steps): 45 s on 16 vCPUs (Intel Xeon).", "PBEsol+U single point with band energies, 3 runs (30 atoms, 96 k-points, spin-polarised): from 28 s (bands at 15 k-points) to 74 s (bands at 179 k-points) on 16 vCPUs (Intel Xeon), summing to 2.4 min.", "PBEsol+U DFPT Γ-point phonons, permittivity and Born charges with their ground state (30 atoms, 60 k-points, further k-points of its own for the field's response, spin-polarised): 12 min on 16 vCPUs (Intel Xeon).", "Together these used 233 vCPU-hours."]}}